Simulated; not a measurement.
{"material": "amorphous SiO₂/largely crystalline HfO₂ with an oxide layer of 75% La and 25% Dy", "family": "dipole layers between amorphous silica and largely crystalline hafnia", "design": {"dopant": "La", "codopant": "Dy", "share": 25}, "added_cations_1e14_per_cm2": {"Dy": 1.81, "La": 5.44}, "method": "Learned potentials made this structure. NEP89 quenched the two films, and PET-MAD relaxed them, and then, with every mass set to 25 u, melted the middle of the stack at 5000 K, held it at 3200 K for 4.5 ps, cooled it to 1400 K in 9 ps and then to 100 K, and relaxed it. r²SCAN in our DFT code at 500 eV (PAW, Γ point, dipole correction) then relaxed it for up to 12 steps, towards 0.12 eV/Å. Atoms tagged 0 stayed where the potentials put them, and those tagged 2 moved as one body. The undoped stacks' and crystalline oxides' values were calculated beforehand in our DFT code, with the same PAW files. A threshold shift is the vacuum step of a blank, which is the same stack with a layer of HfO₂, less this stack's. The learned potential is poor for open 4f shells, so it melted Y in place of Dy, and only the DFT relaxation tells the two apart. There Dy is trivalent, with its 4f electrons held in the core, so their levels are left out of the gap.", "check_against_measurements": "This method missed its check: for six elements, differences between mean shifts were 0.32 V off, where 0.25 was allowed and predicting no change gives 0.44. That supports a large change's direction, and not its size. The other quantities are unchecked. Measured with Dy alone, in other stacks: about −0.25 V from a 1 nm cap, of which an unknown share reached the interface (Van Elshocht et al., Journal of Vacuum Science and Technology B 27, 209, 2009).", "limits": "There is no silicon channel, gate metal or fixed charge, and the layer was put at the interface by hand. The potentials have no explicit long-range electrostatics. PET-MAD's energies favour large dipoles more than r²SCAN's do, so it probably exaggerates differences between layers. The slab's free faces can set its gap. The melt's height is fixed by an assumed volume for each oxide, which the added thickness mostly repeats.", "note": "This is one small glass. Its step scatters from glass to glass by 0.6 to 1.2 V, depending on the layer, so only the mean of many is a prediction. A state's shares are as our DFT code divides it among the atoms, and another division would give other shares.", "caution": "Some of these results are doubtful; see the notes after them.", "zero_of_the_shifts": "The blank only adds HfO₂ to HfO₂, which should shift nothing, yet its vacuum step lies 0.26 ± 0.05 V from that of the stack with no layer, for an unknown cause. So the zero of these shifts is unsure by about that much, and those from the blank were mostly more negative than the measured ones.", "threshold_shift_of_all_cells_V": {"mean": -0.62, "standard_error": 0.06, "cells": 127, "mean_from_the_stack_with_no_layer": -0.359}, "r2SCAN": {"vacuum_step_hafnia_less_silica_eV": 0.475, "slab_gap_eV": 3.722, "highest_filled_state_shares": {"O": 0.95, "Si": 0.0, "Hf": 0.05, "La": 0.0, "Dy": 0.0}, "lowest_empty_state_shares": {"O": 0.7, "Si": 0.21, "Hf": 0.0, "La": 0.04, "Dy": 0.05}, "threshold_shift_V": -1.976, "largest_force_left_eV_per_angstrom": 0.277, "dopants": {"Dy": {"effective_coordination_number": 4.14, "oxygen_bond_angstrom": 2.201, "share_of_its_oxygens_on_Si": 0.38, "share_of_its_oxygens_on_Hf": 0.38}, "La": {"effective_coordination_number": 5.09, "oxygen_bond_angstrom": 2.421, "share_of_its_oxygens_on_Si": 0.67, "share_of_its_oxygens_on_Hf": 0.33}}, "Si_O_Si_bridges": 40, "oxygens_on_one_Si": 16, "O_O_bonds": 0}, "structure_from_the_learned_potentials": {"cell_angstrom": [10.5, 10.5, 30.0], "elements": "O Si O O O O Si O O O Si O O O Si O O Si O Si O Si O O O Si O Si Si O Si Si O O O O Si O O O O O Si O O O O O Si Si Si Si O O O O O O O O Si O O Si Si Si O O Si O Si O O Hf O Hf Hf Hf Hf O Hf O Hf Hf O O Hf O Hf O Hf O Hf O O Hf O O O Hf O Hf O O O O O O O O O O Hf O O O O O O O O O O O Hf Hf Hf O Hf O O Hf O O O O Hf O Hf O Hf O O O O La O O La O La O La La O Dy La O O O Dy O O O", "tags": "01010000100110100100010101110100001000111101111011010101101111101001001111221122122112121211222211111221222112212122211112221221111212111222212111111111111111111111", "positions_angstrom": [[2.121, 7.28, 5.461], [6.725, 8.778, 10.109], [10.264, 1.556, 8.196], [8.355, 5.962, 12.829], [2.691, 8.242, 7.95], [8.355, 8.876, 7.016], [4.831, 10.38, 6.345], [0.05, 10.174, 6.235], [6.364, 4.682, 13.915], [6.27, 8.581, 8.584], [0.687, 0.964, 6.972], [2.719, 9.089, 11.65], [1.454, 2.48, 10.083], [10.127, 7.461, 5.832], [2.771, 7.481, 11.259], [0.096, 8.623, 8.248], [5.405, 4.219, 6.611], [5.527, 6.168, 10.322], [1.073, 3.748, 7.801], [0.381, 2.865, 8.955], [3.674, 9.359, 5.766], [8.749, 2.625, 10.918], [3.021, 3.514, 5.938], [8.049, 9.566, 10.724], [0.8, 4.905, 5.477], [7.211, 4.9, 12.532], [4.164, 7.017, 10.601], [5.573, 0.583, 13.768], [0.868, 6.426, 6.045], [5.947, 5.083, 11.448], [1.425, 3.586, 6.226], [3.498, 0.993, 8.567], [4.831, 1.484, 5.871], [4.603, 10.494, 7.937], [5.752, 9.974, 10.71], [6.742, 6.724, 6.854], [9.913, 8.779, 6.786], [4.023, 2.496, 8.169], [3.422, 0.713, 10.138], [1.23, 3.562, 12.447], [9.09, 8.843, 16.291], [8.072, 3.622, 11.964], [6.857, 8.356, 7.098], [2.476, 6.641, 12.57], [1.07, 8.908, 15.295], [9.58, 3.496, 9.773], [6.718, 7.251, 10.6], [1.055, 6.288, 7.664], [6.762, 5.051, 15.522], [10.342, 9.819, 16.005], [1.317, 7.613, 8.554], [1.228, 4.658, 15.827], [0.813, 2.128, 5.823], [8.173, 4.416, 15.937], [2.126, 0.716, 7.715], [4.267, 0.501, 12.734], [1.786, 0.86, 12.15], [6.137, 9.443, 6.102], [7.614, 1.622, 10.349], [1.53, 7.277, 10.146], [3.209, 0.158, 11.62], [9.929, 1.722, 11.637], [6.928, 6.684, 15.555], [5.452, 5.758, 7.224], [7.076, 0.348, 11.214], [3.242, 7.932, 6.433], [4.287, 6.706, 6.618], [6.863, 0.849, 12.719], [4.372, 2.923, 6.626], [5.309, 5.519, 8.831], [1.011, 2.242, 11.652], [0.767, 5.833, 16.906], [7.798, 9.755, 20.884], [7.813, 5.843, 19.294], [2.576, 3.386, 22.518], [4.326, 4.8, 23.004], [4.35, 5.877, 19.196], [9.564, 3.193, 20.358], [4.326, 10.048, 23.017], [6.08, 5.912, 22.723], [6.098, 8.461, 20.423], [9.574, 3.383, 22.522], [0.826, 4.798, 23.004], [2.574, 8.355, 20.451], [0.802, 4.554, 20.746], [2.575, 0.66, 22.721], [9.57, 8.372, 20.428], [4.324, 8.674, 24.489], [0.806, 0.564, 19.218], [7.822, 3.425, 24.476], [4.278, 0.562, 19.173], [7.866, 4.556, 20.876], [9.576, 2.132, 24.106], [2.575, 8.634, 22.534], [4.322, 3.428, 24.474], [0.827, 10.046, 23.017], [9.561, 9.823, 19.065], [7.798, 7.241, 20.724], [4.167, 0.03, 17.126], [0.77, 5.805, 18.983], [2.505, 9.771, 19.029], [7.828, 4.798, 23.007], [0.825, 6.232, 24.534], [6.113, 9.894, 18.952], [4.326, 0.989, 24.534], [6.073, 3.388, 22.52], [6.073, 8.636, 22.534], [2.569, 1.798, 18.779], [9.646, 1.842, 18.727], [0.826, 0.988, 24.536], [0.828, 3.427, 24.474], [0.409, 5.19, 14.502], [2.576, 7.379, 24.113], [4.3, 4.572, 20.828], [7.831, 6.232, 24.537], [9.576, 0.655, 22.726], [6.078, 0.661, 22.723], [0.826, 9.763, 20.894], [9.496, 4.539, 18.846], [6.076, 4.682, 18.972], [0.804, 2.038, 20.64], [9.577, 5.91, 22.719], [9.574, 8.632, 22.532], [4.326, 6.234, 24.533], [5.951, 3.157, 20.326], [7.824, 10.046, 23.019], [6.076, 2.136, 24.104], [6.117, 7.171, 18.738], [2.554, 3.18, 20.36], [7.73, 0.676, 17.113], [4.262, 2.013, 20.726], [2.577, 2.137, 24.103], [4.339, 9.752, 20.85], [2.574, 5.913, 22.718], [0.855, 7.237, 20.487], [2.7, 7.185, 18.639], [7.917, 0.523, 19.071], [7.826, 0.987, 24.539], [9.577, 7.379, 24.113], [0.826, 8.674, 24.489], [6.078, 7.381, 24.115], [4.34, 7.229, 20.659], [7.821, 8.672, 24.49], [7.714, 2.077, 20.375], [2.66, 4.612, 18.855], [4.146, 6.183, 14.556], [5.374, 4.645, 16.227], [5.846, 9.664, 14.438], [0.183, 5.659, 12.277], [0.706, 0.055, 17.162], [9.355, 6.797, 15.261], [9.974, 0.376, 14.803], [4.135, 2.631, 16.54], [9.23, 2.326, 16.372], [9.482, 7.023, 18.811], [0.498, 9.638, 13.27], [6.311, 9.067, 16.529], [5.3, 1.782, 14.788], [4.16, 7.765, 15.991], [10.223, 7.777, 13.144], [2.661, 8.929, 16.97], [2.826, 4.64, 15.529], [5.531, 2.086, 18.562], [0.828, 3.186, 16.324]]}, "structure_after_r2SCAN": {"cell_angstrom": [10.5, 10.5, 30.0], "elements": "O Si O O O O Si O O O Si O O O Si O O Si O Si O Si O O O Si O Si Si O Si Si O O O O Si O O O O O Si O O O O O Si Si Si Si O O O O O O O O Si O O Si Si Si O O Si O Si O O Hf O Hf Hf Hf Hf O Hf O Hf Hf O O Hf O Hf O Hf O Hf O O Hf O O O Hf O Hf O O O O O O O O O O Hf O O O O O O O O O O O Hf Hf Hf O Hf O O Hf O O O O Hf O Hf O Hf O O O O La O O La O La O La La O Dy La O O O Dy O O O", "tags": "01010000100110100100010101110100001000111101111011010101101111101001001111221122122112121211222211111221222112212122211112221221111212111222212111111111111111111111", "positions_angstrom": [[2.121, 7.28, 5.461], [6.587, 8.806, 10.146], [10.264, 1.556, 8.196], [8.066, 5.925, 12.901], [2.691, 8.242, 7.95], [8.355, 8.876, 7.016], [4.831, 10.38, 6.345], [0.05, 10.174, 6.235], [6.157, 4.314, 13.739], [6.27, 8.581, 8.584], [0.687, 0.964, 6.972], [2.845, 9.016, 11.519], [1.396, 2.522, 10.138], [10.127, 7.461, 5.832], [2.667, 7.424, 11.275], [0.096, 8.623, 8.248], [5.405, 4.219, 6.611], [5.426, 6.108, 10.346], [1.073, 3.748, 7.801], [0.381, 2.865, 8.955], [3.674, 9.359, 5.766], [8.677, 2.603, 10.847], [3.021, 3.514, 5.938], [7.886, 9.604, 10.829], [0.8, 4.905, 5.477], [7.068, 4.757, 12.495], [3.982, 6.743, 10.647], [5.298, 0.579, 13.718], [0.868, 6.426, 6.045], [5.967, 4.935, 11.287], [1.425, 3.586, 6.226], [3.498, 0.993, 8.567], [4.831, 1.484, 5.871], [4.603, 10.494, 7.937], [5.597, 10.042, 10.613], [6.742, 6.724, 6.854], [9.913, 8.779, 6.786], [4.023, 2.496, 8.169], [3.288, 0.731, 10.114], [0.98, 3.454, 12.557], [8.212, 8.831, 16.121], [8.126, 3.624, 11.935], [6.857, 8.356, 7.098], [2.236, 6.648, 12.585], [0.202, 9.018, 15.209], [9.524, 3.466, 9.714], [6.473, 7.311, 10.695], [1.055, 6.288, 7.664], [6.195, 4.964, 15.274], [9.422, 9.868, 15.869], [1.317, 7.613, 8.554], [0.54, 4.704, 15.922], [0.813, 2.128, 5.823], [7.605, 4.571, 15.931], [2.126, 0.716, 7.715], [4.035, 0.666, 12.657], [1.535, 0.693, 12.072], [6.137, 9.443, 6.102], [7.469, 1.658, 10.322], [1.458, 7.266, 10.129], [3.038, 0.117, 11.579], [9.797, 1.607, 11.538], [6.101, 6.593, 15.197], [5.452, 5.758, 7.224], [6.878, 0.412, 11.2], [3.242, 7.932, 6.433], [4.287, 6.706, 6.618], [6.619, 0.879, 12.699], [4.372, 2.923, 6.626], [5.309, 5.519, 8.831], [0.875, 2.182, 11.671], [-0.163, 5.822, 16.936], [6.718, 9.825, 20.838], [6.716, 5.915, 19.259], [1.485, 3.444, 22.483], [3.236, 4.858, 22.969], [3.262, 5.958, 19.2], [8.481, 3.238, 20.35], [3.235, 10.105, 22.982], [4.99, 5.97, 22.688], [5.031, 8.516, 20.391], [8.484, 3.44, 22.487], [-0.265, 4.856, 22.969], [1.521, 8.448, 20.388], [-0.317, 4.608, 20.758], [1.485, 0.718, 22.686], [8.498, 8.446, 20.382], [3.234, 8.731, 24.454], [-0.256, 0.636, 19.172], [6.731, 3.483, 24.442], [3.218, 0.644, 19.161], [6.734, 4.618, 20.83], [8.486, 2.189, 24.071], [1.485, 8.692, 22.499], [3.232, 3.486, 24.44], [-0.264, 10.104, 22.982], [8.482, 9.895, 19.03], [6.727, 7.304, 20.695], [3.178, 0.192, 17.045], [-0.364, 5.819, 19.002], [1.453, 9.864, 18.942], [6.737, 4.856, 22.972], [-0.265, 6.29, 24.5], [5.053, 9.916, 18.896], [3.236, 1.047, 24.499], [4.982, 3.446, 22.485], [4.983, 8.693, 22.499], [1.514, 1.877, 18.787], [8.572, 1.917, 18.697], [-0.264, 1.046, 24.501], [-0.262, 3.484, 24.44], [0.119, 5.447, 14.499], [1.486, 7.437, 24.078], [3.244, 4.628, 20.808], [6.741, 6.29, 24.502], [8.485, 0.713, 22.691], [4.988, 0.718, 22.688], [-0.23, 9.826, 20.837], [8.42, 4.604, 18.852], [4.966, 4.719, 18.889], [-0.28, 2.095, 20.606], [8.487, 5.968, 22.684], [8.484, 8.689, 22.497], [3.235, 6.291, 24.498], [4.912, 3.249, 20.317], [6.734, 10.103, 22.984], [4.986, 2.194, 24.069], [5.065, 7.212, 18.716], [1.479, 3.247, 20.346], [6.754, 0.647, 17.071], [3.221, 2.089, 20.668], [1.486, 2.194, 24.068], [3.258, 9.828, 20.796], [1.484, 5.97, 22.684], [-0.192, 7.316, 20.392], [1.79, 7.346, 18.559], [6.819, 0.609, 19.057], [6.736, 1.045, 24.504], [8.487, 7.436, 24.078], [-0.264, 8.731, 24.454], [4.987, 7.439, 24.08], [3.277, 7.296, 20.669], [6.731, 8.73, 24.456], [6.665, 2.138, 20.401], [1.523, 4.755, 18.945], [3.454, 6.179, 14.759], [4.818, 4.464, 15.919], [5.429, 9.601, 14.278], [-0.067, 5.72, 12.287], [-0.398, 0.188, 17.084], [8.692, 6.785, 15.188], [9.059, 0.404, 14.649], [3.647, 2.513, 16.431], [8.372, 2.313, 16.32], [8.375, 7.094, 18.76], [-0.282, 9.837, 13.097], [5.536, 9.108, 16.478], [5.066, 1.718, 14.803], [3.37, 7.914, 16.013], [9.901, 7.887, 12.808], [1.761, 9.018, 16.907], [2.168, 4.653, 15.961], [4.654, 2.054, 18.585], [-0.079, 3.245, 16.111]]}, "notes_on_the_results": {"known_limit": "Where our DFT code holds a lanthanide's 4f shell in the core, it uses pslibrary's PAW files with an added f projector. That projector was set by agreement with VASP, so a repeat in VASP isn't wholly independent. "}, "run_times": ["melt and quench of 2 cells with the learned potential PET-MAD, 64 runs (164 atoms): 2,838 to 6,521 s each on 4 vCPUs (AMD EPYC, Intel Xeon).", "r²SCAN relaxation in our DFT code, 127 runs (164 atoms): 148 to 838 s each on 16 vCPUs (AMD EPYC, Intel Xeon).", "HSE06 single point in our DFT code, 4 runs (164 atoms): 502 to 893 s each on 16 vCPUs (AMD EPYC, Intel Xeon)."]}